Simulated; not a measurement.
{"formula": "Ag4AuBr5", "space_group": "R3m", "property": "spin–orbit splittings at the band edges", "method": {"name": "r²SCAN with spin–orbit coupling", "program": "dft", "known_error": "In our tests on 11 semiconductors with no atom heavier than tellurium, r²SCAN's split-off energies were typically 5% under the measured ones (in Carrier and Wei, arXiv:cond-mat/0403409), while its gaps are usually too narrow, and its spin splittings have had only one test against measurement (Sakano et al., arXiv:1205.3005)."}, "notes": ["The bands, and so the gap, were made self-consistent with spin–orbit coupling, with no atom moved.", "Coordinates of k are in the reciprocal axes of the conventional cell.", "The remaining notes are on the crystal's structure and ground state.", "The ground state's two gaps alone don't show whether spin–orbit coupling has inverted the bands.", "r²SCAN+rVV10 puts Cu's and Ag's filled d levels too high, so such a compound's gap is typically 1 to 2 eV too narrow, and can close.", "With spin–orbit coupling a gap in r²SCAN+rVV10 is usually too narrow, unless the bands are inverted, so it needn't be nearer the real one than the gap without."], "caution": "Some of these results are doubtful; see the notes after them.", "values": {"r²SCAN_gap_without_the_coupling_eV": 0.34, "r²SCAN_gap_with_the_coupling_eV": 0.1, "valence_top_at": "near k = (0.01, 0, 0.01)", "conduction_bottom_at": "near k = (0.01, 0, 0.01)", "valence_spin_splitting_meV": 38, "valence_spin_splitting_coefficient_α_eV_Å": 1.5, "conduction_spin_splitting_meV": 32, "conduction_spin_splitting_coefficient_α_eV_Å": 1.5}, "structure": {"cell": {"a": 4.483, "c": 49.907}, "sites": [["Ag", "3a", 0, 0, 0], ["Ag", "3a", 0, 0, 0.1984], ["Ag", "3a", 0, 0, 0.4003], ["Ag", "3a", 0, 0, 0.5991], ["Au", "3a", 0, 0, 0.7938], ["Br", "3a", 0, 0, 0.0553], ["Br", "3a", 0, 0, 0.2536], ["Br", "3a", 0, 0, 0.4559], ["Br", "3a", 0, 0, 0.6544], ["Br", "3a", 0, 0, 0.8524]], "relaxed_in": "r²SCAN+rVV10", "starting_structure": "a calculated one from the Alexandria database"}, "ground_state": {"method": "r²SCAN+rVV10", "program": "dft", "energy_above_hull_meV_per_atom": 136, "magnetic_order": "none"}, "notes_on_the_results": {"notes": ["In so narrow a gap the coupling may have inverted the bands, which this calculation doesn't check.", "r²SCAN's gap with the coupling, 0.10 eV, is well under HSE06's with spin–orbit coupling, 0.93, which can make the spin splittings many times too large.", "Without the coupling, neither edge is a threefold level that lies clear of the other bands, so no split-off energy is given.", "Spins at the valence edge: the band's two branches lie 38 meV apart. The edge lies 0.015 Å⁻¹ from Γ, where time reversal makes them meet, and 13 meV higher than the band there. Near Γ they part by 2αk, with a linear coefficient α of 1.46 eV Å across [0 0 1] and next to nothing along it. The spins circle round the point at right angles to k, in Rashba's pattern. Their component along any one axis makes up at most 50% of their squared length, with each direction of k weighted by its splitting squared. Rashba's pattern makes up 100% of the spins' squared length, with the same weights.", "Spins at the conduction edge: the band's two branches lie 32 meV apart. The edge lies 0.011 Å⁻¹ from Γ, where time reversal makes them meet, and 9.6 meV lower than the band there. Near Γ they part by 2αk, with a linear coefficient α of 1.51 eV Å across [0 0 1] and next to nothing along it. The spins circle round the point at right angles to k, in Rashba's pattern. Their component along any one axis makes up at most 50% of their squared length, with each direction of k weighted by its splitting squared. Rashba's pattern makes up 100% of the spins' squared length, with the same weights."]}, "run_times": {"this_property": ["r²SCAN single point, 2 runs (10 atoms): 17 s (49 k-points) and 23 s (169 k-points) on 4 vCPUs (Intel Xeon).", "r²SCAN single point with band energies, 2 runs (10 atoms, 100 k-points): 20 s (bands at 3 k-points) and 46 s (bands at 59 k-points) on 4 vCPUs (Intel Xeon).", "r²SCAN+SOC single point with band energies (10 atoms, 64 k-points, with a search for the band edges over many further k-points): 33 s on 16 vCPUs (Intel Xeon).", "Together these used 16 vCPU-minutes."]}}